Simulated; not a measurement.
{"material": "amorphous Ga₂Ti₂O₇ on monolayer MoSe₂", "family": "amorphous insulators on monolayer channels", "design": {"channel": "MoSe2", "host": "Ga", "guest": "Ti", "share": 0.5, "nitrogen": 0}, "what": "one periodic stack of amorphous Ga₂Ti₂O₇ and monolayer MoSe₂, with two interfaces", "formula": "Ga24Mo12Ti24H8O88Se24", "method": "A stack is periodic, with one perfect trigonal prismatic sheet of 12 formula units between the two faces of a film of the insulator. The film was melted and quenched alone by the learned potential PET-MAD, with every mass set to 25 u, and four hydrogens on each face, which extra anions balance (two H₂O in an oxide). Restraints kept it within 21 Å, the anions apart, and each hydrogen on an anion near its face. That potential, with D3's dispersion, laid the sheet on the film and set the stack's height. Then r²SCAN+rVV10 relaxed its atoms for up to about eight steps at Γ, and r²SCAN at one other k-point lined up the sheet and the film's middle by the potentials at their atoms. The insulator's edges are medians over 6 cells of the glass alone, which PET-MAD quenched and r²SCAN relaxed. They are from PBE0 with 1/ε∞ of exact exchange, in one snapshot of PET-MAD's zero-point and 300 K vibrations. The sheet is cut from the 2H crystal, as r²SCAN+rVV10 relaxes that. Its edges are the free sheet's in HSE06, each moved as spin–orbit coupling moves r²SCAN's. The code is our DFT code, but for the crystal, the spin–orbit shifts and the glass's ε∞, which are VASP's.", "check_against_measurements": {"summary": "This method failed its check, against 20 barriers for holes by photoemission on MoS₂ and WS₂ of one or more layers. A change of insulator was 1.31 eV off (root mean square), where 0.5 was allowed and predicting no change gives 1.28. The values were 1.0 eV off, and the worst, one each of TiO₂ and ZnO, 2.5 eV. Three changes of channel on silica were 0.95 eV off, against 0.57. Six conduction edges by internal photoemission were from 0.4 eV too low to 1.4 eV too high. These figures are from before hydrogen was tethered to the anions in the melt. The channel's gap, which the barrier for electrons subtracts, is unchecked, as are the density, the permittivity and the bonds.", "properties": {}}, "caveats": ["The barriers rest on the dipoles of the film's faces, which the potential and the assumed amount of hydrogen set, and the standard errors leave that out. The potential feels no long-range field, and nothing keeps a film unpolarised. So a stack's barriers are for the film's middle, between faces whose own can differ by 2 eV. An insulator that is grown on a sheet may meet it quite differently, and its screening of the sheet's gap isn't included.", "A stack has a gap if r²SCAN gives it over 0.3 eV at its one k-point. The others are averaged in, and the mean is unsound if they are the majority.", "By our own rule, a cell is partly crystallised if its cations' strongest Bragg peak is over half a perfect crystal's. Glassy ones have 0.15 to 0.4 of it, and some lie between.", "The hybrid's gaps of these glasses can miss those of real films by about 2 eV either way. Silica's is 9.9 eV against a measured 8.9 (Afanas'ev and Stesmans, 2000).", "The quick quench leaves defects in some films, such as molecules of water, or silicon with under four anions."], "this_stack": {"electron_barrier_ev": 0.39, "hole_barrier_ev": 3.174, "r2scan_gap_at_one_k_point_ev": 1.162}, "mean_of_all_stacks": {"electron_barrier_ev": 0.623, "hole_barrier_ev": 2.94, "percent_with_a_gap": 100.0}, "partly_crystallised": false, "strongest_bragg_peak_of_the_cations": 0.215, "closest_pair_across_without_hydrogen": {"atoms": "Se–O", "angstrom": 2.94}, "hydrogens_on_no_anion": 0, "oxygens_with_two_or_more_hydrogens": 0, "quench_ps": 13.8, "structure_from_learned_potential": {"lattice_angstrom": [[11.46, 0.0, 0.0], [-5.73, 9.924, 0.0], [0.0, 0.0, 26.67]], "sites_fractional": [["Mo", 0.1775, 0.6529, 0.0684], ["Se", 0.8424, 0.319, 0.0073], ["Se", 0.8425, 0.3196, 0.1312], ["Mo", 0.3421, 0.9855, 0.0692], ["Se", 0.0092, 0.6526, 0.0069], ["Se", 0.0115, 0.6525, 0.1296], ["Mo", 0.1754, 0.1523, 0.0693], ["Se", 0.8412, 0.8187, 0.0077], ["Se", 0.8441, 0.8219, 0.1313], ["Mo", 0.3418, 0.4847, 0.0704], ["Se", 0.0093, 0.1531, 0.0072], ["Se", 0.009, 0.1532, 0.1311], ["Mo", 0.5089, 0.8194, 0.0699], ["Se", 0.1778, 0.4856, 0.0069], ["Se", 0.1751, 0.4865, 0.1316], ["Mo", 0.5085, 0.3186, 0.07], ["Se", 0.1761, 0.9864, 0.0069], ["Se", 0.1754, 0.9856, 0.1312], ["Mo", 0.6769, 0.6525, 0.0709], ["Se", 0.3425, 0.3194, 0.0077], ["Se", 0.3413, 0.3175, 0.1321], ["Mo", 0.8423, 0.9869, 0.0692], ["Se", 0.5104, 0.651, 0.0098], ["Se", 0.5091, 0.6526, 0.1325], ["Mo", 0.6757, 0.1524, 0.0695], ["Se", 0.3442, 0.8201, 0.007], ["Se", 0.3411, 0.8192, 0.1309], ["Mo", 0.8423, 0.4854, 0.0692], ["Se", 0.5091, 0.1528, 0.0076], ["Se", 0.5086, 0.1517, 0.1317], ["Mo", 0.0097, 0.82, 0.069], ["Se", 0.6751, 0.4863, 0.0079], ["Se", 0.6762, 0.4846, 0.1321], ["Mo", 0.0097, 0.3199, 0.0692], ["Se", 0.6746, 0.9851, 0.0074], ["Se", 0.676, 0.9867, 0.1315], ["O", 0.8991, 0.5499, 0.7329], ["O", 0.6943, 0.5765, 0.3009], ["Ga", 0.9853, 0.4966, 0.581], ["Ga", 0.0241, 0.3124, 0.6346], ["O", 0.2178, 0.4343, 0.6487], ["Ga", 0.9852, 0.9499, 0.3719], ["O", 0.114, 0.1468, 0.3795], ["O", 0.6583, 0.7441, 0.5735], ["O", 0.4418, 0.7446, 0.518], ["O", 0.6186, 0.239, 0.5987], ["Ti", 0.5128, 0.4807, 0.4131], ["Ga", 0.5438, 0.8123, 0.5812], ["Ti", 0.2242, 0.3848, 0.7172], ["O", 0.2118, 0.1249, 0.5463], ["Ga", 0.7151, 0.7432, 0.3338], ["Ti", 0.4268, 0.8044, 0.453], ["O", 0.8614, 0.6785, 0.6431], ["O", 0.3793, 0.1503, 0.6546], ["O", 0.3817, 0.2896, 0.4374], ["O", 0.8404, 0.4733, 0.543], ["O", 0.8238, 0.9383, 0.348], ["O", 0.4067, 0.4946, 0.3677], ["O", 0.0551, 0.6797, 0.5719], ["O", 0.4112, 0.6891, 0.626], ["O", 0.3842, 0.9641, 0.3054], ["Ga", 0.6207, 0.9552, 0.7131], ["O", 0.0316, 0.3467, 0.4456], ["Ti", 0.1592, 0.8453, 0.4324], ["O", 0.2596, 0.1704, 0.83], ["O", 0.6649, 0.6803, 0.3995], ["O", 0.1586, 0.9462, 0.3654], ["O", 0.9319, 0.8823, 0.4401], ["Ti", 0.0192, 0.7873, 0.6179], ["Ga", 0.7846, 0.0756, 0.3458], ["Ga", 0.3536, 0.7594, 0.6742], ["O", 0.9945, 0.4649, 0.647], ["O", 0.4164, 0.5178, 0.7054], ["O", 0.6691, 0.2731, 0.4723], ["Ga", 0.3231, 0.598, 0.3734], ["O", 0.4464, 0.7866, 0.3814], ["O", 0.2366, 0.4576, 0.779], ["O", 0.6215, 0.0266, 0.3188], ["O", 0.9472, 0.2236, 0.3237], ["Ti", 0.0556, 0.2894, 0.5069], ["O", 0.86, 0.1437, 0.409], ["Ti", 0.8253, 0.2715, 0.4404], ["O", 0.4528, 0.4132, 0.2471], ["O", 0.9027, 0.5133, 0.3209], ["O", 0.0244, 0.2873, 0.7105], ["O", 0.993, 0.1056, 0.5068], ["O", 0.0319, 0.2262, 0.8141], ["O", 0.3534, 0.3246, 0.6221], ["O", 0.639, 0.928, 0.6472], ["Ti", 0.6692, 0.1012, 0.6232], ["Ga", 0.7729, 0.5728, 0.7], ["O", 0.2832, 0.4208, 0.8759], ["Ga", 0.5327, 0.5612, 0.7605], ["O", 0.2385, 0.3568, 0.5024], ["Ti", 0.4923, 0.8445, 0.3031], ["Ti", 0.2722, 0.9706, 0.6764], ["O", 0.4214, 0.53, 0.5631], ["O", 0.8058, 0.2714, 0.7714], ["Ga", 0.5284, 0.3864, 0.3018], ["Ga", 0.9287, 0.6639, 0.5213], ["O", 0.4599, 0.8159, 0.7342], ["Ga", 0.3606, 0.5486, 0.4997], ["O", 0.7157, 0.8763, 0.4829], ["O", 0.128, 0.9728, 0.6391], ["Ti", 0.8804, 0.6505, 0.2897], ["O", 0.8651, 0.6687, 0.2221], ["O", 0.53, 0.3677, 0.5437], ["Ga", 0.6698, 0.3254, 0.5365], ["O", 0.4212, 0.1293, 0.5062], ["Ti", 0.3977, 0.511, 0.632], ["Ga", 0.6624, 0.2637, 0.7354], ["O", 0.027, 0.7131, 0.4645], ["Ti", 0.2089, 0.8357, 0.3216], ["O", 0.4189, 0.081, 0.397], ["O", 0.292, 0.6929, 0.3086], ["O", 0.445, 0.3964, 0.796], ["Ga", 0.3356, 0.66, 0.772], ["O", 0.3061, 0.8574, 0.4614], ["O", 0.0567, 0.3912, 0.5623], ["Ti", 0.2205, 0.3091, 0.8231], ["O", 0.4815, 0.6541, 0.8048], ["O", 0.1403, 0.4611, 0.3606], ["Ti", 0.7529, 0.7597, 0.4577], ["O", 0.22, 0.6287, 0.7165], ["O", 0.3066, 0.6072, 0.4444], ["O", 0.6407, 0.3793, 0.689], ["O", 0.2458, 0.2473, 0.7371], ["O", 0.7612, 0.6412, 0.5061], ["O", 0.0868, 0.7615, 0.2767], ["Ti", 0.2044, 0.152, 0.6144], ["O", 0.7796, 0.0106, 0.752], ["Ga", 0.2869, 0.1452, 0.3872], ["O", 0.5861, 0.7615, 0.3], ["O", 0.7005, 0.6471, 0.7396], ["Ga", 0.7152, 0.0267, 0.5031], ["Ti", 0.6057, 0.5796, 0.5547], ["O", 0.8397, 0.2, 0.6212], ["Ga", 0.0328, 0.5379, 0.3702], ["O", 0.8367, 0.2077, 0.5049], ["Ti", 0.3672, 0.247, 0.5063], ["O", 0.9038, 0.7823, 0.3344], ["O", 0.1465, 0.7198, 0.3788], ["O", 0.6871, 0.2133, 0.3825], ["O", 0.2697, 0.6698, 0.8361], ["Ga", 0.7464, 0.3895, 0.3585], ["O", 0.8873, 0.4443, 0.412], ["O", 0.6197, 0.9946, 0.5618], ["O", 0.518, 0.2158, 0.7764], ["O", 0.6328, 0.1187, 0.6957], ["O", 0.1244, 0.7676, 0.6685], ["Ga", 0.0462, 0.5926, 0.6978], ["O", 0.6177, 0.4288, 0.3823], ["Ti", 0.0447, 0.2666, 0.3785], ["Ga", 0.3825, 0.6011, 0.8655], ["O", 0.4697, 0.8455, 0.2344], ["Ti", 0.345, 0.1727, 0.7717], ["O", 0.576, 0.992, 0.4575], ["O", 0.3958, 0.2159, 0.3298], ["O", 0.5831, 0.5115, 0.6234], ["O", 0.5249, 0.5567, 0.4778], ["O", 0.6304, 0.2957, 0.3012], ["O", 0.3848, 0.9199, 0.6503], ["Ti", 0.5186, 0.1301, 0.3357], ["O", 0.9899, 0.8536, 0.549], ["Ga", 0.5153, 0.1128, 0.454], ["O", 0.0718, 0.1805, 0.6213], ["Ti", 0.0539, 0.9905, 0.5025], ["O", 0.4709, 0.7299, 0.9114], ["O", 0.2726, 0.0035, 0.7428], ["Ti", 0.5236, 0.3195, 0.6313], ["Ti", 0.9146, 0.2067, 0.7644], ["O", 0.186, 0.017, 0.4568], ["H", 0.9534, 0.7172, 0.2071], ["H", 0.5131, 0.5048, 0.2369], ["H", 0.5096, 0.8013, 0.2164], ["H", 0.2598, 0.6436, 0.2776], ["H", 0.3043, 0.7601, 0.8489], ["H", 0.8052, 0.942, 0.7522], ["H", 0.5662, 0.776, 0.9047], ["H", 0.5029, 0.3902, 0.8209]]}, "structure_after_r2scan": {"lattice_angstrom": [[11.46, 0.0, 0.0], [-5.73, 9.924, 0.0], [0.0, 0.0, 26.67]], "sites_fractional": [["Mo", 0.1649, 0.6034, 0.064], ["Se", 0.8304, 0.2701, 0.0024], ["Se", 0.8307, 0.2703, 0.1271], ["Mo", 0.3302, 0.9368, 0.0649], ["Se", 0.9969, 0.6031, 0.0021], ["Se", 0.9986, 0.6026, 0.1258], ["Mo", 0.1645, 0.1041, 0.0648], ["Se", 0.8299, 0.7696, 0.0022], ["Se", 0.8308, 0.7734, 0.126], ["Mo", 0.3301, 0.4356, 0.0656], ["Se", 0.9986, 0.1047, 0.002], ["Se", 0.9971, 0.1035, 0.1268], ["Mo", 0.4968, 0.77, 0.0649], ["Se", 0.165, 0.4363, 0.0023], ["Se", 0.1635, 0.4369, 0.1272], ["Mo", 0.4973, 0.2707, 0.0655], ["Se", 0.1642, 0.9375, 0.0023], ["Se", 0.1633, 0.9367, 0.1272], ["Mo", 0.6646, 0.6034, 0.0655], ["Se", 0.3314, 0.2705, 0.0029], ["Se", 0.3302, 0.2694, 0.128], ["Mo", 0.8309, 0.9381, 0.0639], ["Se", 0.4971, 0.6014, 0.004], ["Se", 0.4974, 0.6034, 0.1279], ["Mo", 0.6636, 0.1041, 0.0649], ["Se", 0.3314, 0.7713, 0.0021], ["Se", 0.329, 0.7694, 0.1266], ["Mo", 0.8299, 0.4362, 0.0647], ["Se", 0.4968, 0.1044, 0.0028], ["Se", 0.4969, 0.1031, 0.1276], ["Mo", 0.9974, 0.7707, 0.0644], ["Se", 0.6633, 0.4368, 0.0028], ["Se", 0.665, 0.4374, 0.128], ["Mo", 0.9974, 0.2705, 0.0646], ["Se", 0.6631, 0.9375, 0.0025], ["Se", 0.6648, 0.9375, 0.1267], ["O", 0.9224, 0.584, 0.7371], ["O", 0.7042, 0.5987, 0.2966], ["Ga", 0.9811, 0.5096, 0.5827], ["Ga", 0.0219, 0.328, 0.6351], ["O", 0.2182, 0.4389, 0.6474], ["Ga", 0.9887, 0.9621, 0.3714], ["O", 0.113, 0.1584, 0.3803], ["O", 0.6554, 0.7503, 0.5741], ["O", 0.4395, 0.7551, 0.521], ["O", 0.6046, 0.2504, 0.6017], ["Ti", 0.5122, 0.4981, 0.4134], ["Ga", 0.5472, 0.8246, 0.5829], ["Ti", 0.2268, 0.388, 0.7168], ["O", 0.2058, 0.1393, 0.5443], ["Ga", 0.7224, 0.7557, 0.3329], ["Ti", 0.4281, 0.8194, 0.4559], ["O", 0.8748, 0.699, 0.6444], ["O", 0.4116, 0.1817, 0.6831], ["O", 0.3842, 0.3024, 0.4365], ["O", 0.8329, 0.4877, 0.5471], ["O", 0.8256, 0.9493, 0.3503], ["O", 0.3996, 0.5106, 0.3727], ["O", 0.0558, 0.6932, 0.573], ["O", 0.4183, 0.6988, 0.6285], ["O", 0.3876, 0.9746, 0.3074], ["Ga", 0.6328, 0.9661, 0.715], ["O", 0.027, 0.3606, 0.4462], ["Ti", 0.161, 0.8581, 0.4348], ["O", 0.2725, 0.1772, 0.8255], ["O", 0.6682, 0.6894, 0.3988], ["O", 0.1617, 0.9575, 0.3675], ["O", 0.9329, 0.8948, 0.4405], ["Ti", 0.0319, 0.8075, 0.6187], ["Ga", 0.7856, 0.0844, 0.3466], ["Ga", 0.3657, 0.7785, 0.6754], ["O", 0.0, 0.4839, 0.649], ["O", 0.4203, 0.5183, 0.7035], ["O", 0.6655, 0.2824, 0.4745], ["Ga", 0.3167, 0.6147, 0.3767], ["O", 0.4446, 0.8017, 0.3857], ["O", 0.2411, 0.4664, 0.7764], ["O", 0.6241, 0.04, 0.3203], ["O", 0.9468, 0.2349, 0.3246], ["Ti", 0.0508, 0.3027, 0.5072], ["O", 0.8571, 0.157, 0.4096], ["Ti", 0.8207, 0.284, 0.4407], ["O", 0.4394, 0.4357, 0.2594], ["O", 0.902, 0.5247, 0.3219], ["O", 0.0263, 0.2911, 0.7087], ["O", 0.9884, 0.1178, 0.5042], ["O", 0.0421, 0.2351, 0.8128], ["O", 0.3519, 0.3174, 0.6252], ["O", 0.6457, 0.9415, 0.648], ["Ti", 0.6679, 0.1121, 0.6252], ["Ga", 0.793, 0.5965, 0.7032], ["O", 0.302, 0.4289, 0.8713], ["Ga", 0.5401, 0.5692, 0.7581], ["O", 0.2341, 0.3695, 0.5014], ["Ti", 0.4942, 0.8583, 0.3037], ["Ti", 0.2883, 0.9933, 0.6802], ["O", 0.4162, 0.5324, 0.5633], ["O", 0.8222, 0.291, 0.7736], ["Ga", 0.5244, 0.3922, 0.305], ["Ga", 0.9264, 0.6795, 0.5241], ["O", 0.4707, 0.828, 0.7352], ["Ga", 0.3561, 0.5613, 0.5008], ["O", 0.7135, 0.8879, 0.4834], ["O", 0.1516, 0.0006, 0.6388], ["Ti", 0.887, 0.6635, 0.2875], ["O", 0.8865, 0.673, 0.2193], ["O", 0.5307, 0.3869, 0.5338], ["Ga", 0.6633, 0.3381, 0.5381], ["O", 0.4167, 0.1382, 0.5094], ["Ti", 0.3971, 0.5175, 0.6317], ["Ga", 0.6741, 0.2742, 0.7394], ["O", 0.0287, 0.7291, 0.4681], ["Ti", 0.2131, 0.8472, 0.3248], ["O", 0.42, 0.0913, 0.399], ["O", 0.2939, 0.7051, 0.3118], ["O", 0.4527, 0.4012, 0.7912], ["Ga", 0.3446, 0.6708, 0.7725], ["O", 0.3091, 0.8764, 0.4646], ["O", 0.0544, 0.4075, 0.5625], ["Ti", 0.2336, 0.3157, 0.8197], ["O", 0.4878, 0.6573, 0.8021], ["O", 0.1358, 0.4737, 0.3625], ["Ti", 0.7538, 0.774, 0.4569], ["O", 0.231, 0.6472, 0.7169], ["O", 0.2991, 0.623, 0.4475], ["O", 0.6646, 0.4018, 0.6946], ["O", 0.2441, 0.2505, 0.7371], ["O", 0.7609, 0.6563, 0.5054], ["O", 0.0941, 0.774, 0.2795], ["Ti", 0.1908, 0.1661, 0.6109], ["O", 0.7882, 0.0218, 0.7546], ["Ga", 0.2863, 0.1546, 0.388], ["O", 0.5884, 0.7766, 0.3043], ["O", 0.7079, 0.666, 0.7375], ["Ga", 0.7189, 0.0406, 0.5045], ["Ti", 0.6029, 0.5876, 0.5529], ["O", 0.8358, 0.2247, 0.62], ["Ga", 0.0281, 0.5497, 0.3728], ["O", 0.8362, 0.2224, 0.5058], ["Ti", 0.3658, 0.2591, 0.5045], ["O", 0.9106, 0.7977, 0.3337], ["O", 0.1468, 0.7299, 0.3822], ["O", 0.6858, 0.2298, 0.3837], ["O", 0.2843, 0.6778, 0.8376], ["Ga", 0.7439, 0.4033, 0.3576], ["O", 0.8809, 0.4593, 0.4139], ["O", 0.6225, 0.0076, 0.5637], ["O", 0.5274, 0.2184, 0.7789], ["O", 0.648, 0.1316, 0.6983], ["O", 0.1376, 0.7879, 0.6676], ["Ga", 0.061, 0.6154, 0.699], ["O", 0.6077, 0.4409, 0.3751], ["Ti", 0.0437, 0.2795, 0.3793], ["Ga", 0.3995, 0.6111, 0.8657], ["O", 0.4689, 0.8559, 0.2359], ["Ti", 0.356, 0.1771, 0.7672], ["O", 0.5775, 0.0062, 0.4603], ["O", 0.3923, 0.2183, 0.3303], ["O", 0.5817, 0.512, 0.6217], ["O", 0.5229, 0.5772, 0.4773], ["O", 0.6281, 0.3044, 0.3006], ["O", 0.3999, 0.9423, 0.652], ["Ti", 0.5183, 0.1404, 0.3372], ["O", 0.9913, 0.8699, 0.5508], ["Ga", 0.5099, 0.1209, 0.4574], ["O", 0.0536, 0.1881, 0.615], ["Ti", 0.0509, 0.0034, 0.5016], ["O", 0.4984, 0.7485, 0.9059], ["O", 0.2704, 0.9968, 0.7466], ["Ti", 0.533, 0.332, 0.6427], ["Ti", 0.9242, 0.2175, 0.7654], ["O", 0.1871, 0.0328, 0.4574], ["H", 0.9763, 0.7243, 0.2054], ["H", 0.5017, 0.5246, 0.2474], ["H", 0.514, 0.824, 0.2139], ["H", 0.26, 0.6537, 0.2812], ["H", 0.3069, 0.7649, 0.851], ["H", 0.7995, 0.9485, 0.7671], ["H", 0.5711, 0.7456, 0.9224], ["H", 0.5037, 0.3944, 0.8188]]}, "definitions": "The barrier for holes is the channel's valence edge less the insulator's, and that for electrons is the insulator's conduction edge less the channel's. By our own rule, the glass's valence edge passes over one filled level for every 20 anions, which in oxides usually puts it 0.2 to 0.7 eV under the highest, and with nitrogen can put it further. Its conduction edge passes over up to as many empty levels that are spread over fewer than ten atoms.", "run_times": ["r²SCAN and HSE06 on the channel in our DFT code, 2 runs (3 to 12 atoms): 10 to 58 s each on 16 vCPUs (AMD EPYC).", "melt, quench and vibrations of the glass with PET-MAD, 6 runs (110 atoms): 2,395 to 4,242 s each on 4 vCPUs (AMD EPYC).", "r²SCAN relaxation of the glass in our DFT code, 6 runs (110 atoms): 220 to 949 s each on 16 vCPUs (AMD EPYC, Intel Xeon).", "levels of the glass in our DFT code, once with HSE06 and twice with dielectric-dependent PBE0, 6 runs (110 atoms): 337 to 811 s each on 16 vCPUs (AMD EPYC, Intel Xeon).", "melt and quench of the film with PET-MAD, 16 runs (144 atoms): 2,376 to 3,022 s each on 4 vCPUs (AMD EPYC).", "relaxation of the sheet on the film with PET-MAD and D3, 16 runs (180 atoms): 436 to 710 s each on 4 vCPUs (AMD EPYC).", "r²SCAN+rVV10 relaxation of the stack in our DFT code, 16 runs (180 atoms): 80 to 238 s each on 16 vCPUs (AMD EPYC, Intel Xeon)."]}